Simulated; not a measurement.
{"series": "Responses to fields and strains: Hf0.5Zr0.5O2 with 4 La on cation sites, 2 X on cation sites and 2 anion vacancies, in a cell of 32 formula units, stress-free", "what_changes": "the element X", "about": "These values are gathered from the members' own records, and the series may have further members that aren't given here. A pair of members is compared in the methods that have both. The methods disagree on it if two put it in opposite orders, each by more than any stated margin, and it's otherwise too close to tell if one is within that margin. Signs are counted likewise. A percentage is null where the mean size is within the margin. Agreement between methods doesn't show that they're right.", "quantities": [{"quantity": "the polar phase's mean static permittivity", "methods_and_checks": ["DFT, for one domain at 0 K, from structures that the learned potential PET-MAD proposed. Each functional has its own relaxations. Against measurements, the static permittivity of stress-free cells in r²SCAN+rVV10 had errors of −31 to +145% (8 values) in HfO2 and its alloys and −11 to +27% (6 values) in ZrO2 and its alloys."], "members": [{"member": "Si", "note": "In r²SCAN and HSE06 the polar cell lies 25 to 26% of the way from the pure phase to the monoclinic phase, so its piezoelectric constants can be far from an undistorted one's.", "r²SCAN+rVV10": 25.1, "r²SCAN": 25.6, "PBEsol": 27.0, "LDA": 28.8, "HSE06": 24.8}, {"member": "Ge", "note": "In LDA and HSE06 the polar cell lies 25% of the way from the pure phase to the tetragonal phase, so its piezoelectric constants can be far from an undistorted one's.", "r²SCAN+rVV10": 24.9, "r²SCAN": 25.5, "PBEsol": 25.5, "LDA": 24.7, "HSE06": 24.4}, {"member": "Ce", "note": "In every method the polar cell lies 36 to 40% of the way from the pure phase to the tetragonal phase, so its piezoelectric constants can be far from an undistorted one's.", "r²SCAN+rVV10": 26.5, "r²SCAN": 27.7, "PBEsol": 28.1, "LDA": 25.9, "HSE06": 27.2}, {"member": "Ti", "note": "In LDA the polar cell lies 29% of the way from the pure phase to the tetragonal phase, so its piezoelectric constants can be far from an undistorted one's.", "r²SCAN+rVV10": 26.1, "r²SCAN": 26.1, "PBEsol": 27.3, "LDA": 26.3, "HSE06": 25.0}], "agreement": {"margin": 0.3, "all methods": {"on_each_member's_sign": {"agree": 4, "disagree": 0}, "on_each_pair's_order": {"agree": 2, "disagree": 3, "too_close_to_tell": 1}}, "r²SCAN against r²SCAN+rVV10": {"on_each_member's_sign": {"agree": 4, "disagree": 0}, "on_each_pair's_order": {"agree": 5, "disagree": 0, "too_close_to_tell": 1}, "mean_difference": 0.575, "mean_absolute_difference_as_percent_of_the_mean_size": 2.2, "mean_absolute_difference_in_changes_between_members_as_percent_of_their_mean_size": 63.8}, "PBEsol against r²SCAN+rVV10": {"on_each_member's_sign": {"agree": 4, "disagree": 0}, "on_each_pair's_order": {"agree": 4, "disagree": 0, "too_close_to_tell": 2}, "mean_difference": 1.33, "mean_absolute_difference_as_percent_of_the_mean_size": 5.2, "mean_absolute_difference_in_changes_between_members_as_percent_of_their_mean_size": 74.1}, "LDA against r²SCAN+rVV10": {"on_each_member's_sign": {"agree": 4, "disagree": 0}, "on_each_pair's_order": {"agree": 2, "disagree": 3, "too_close_to_tell": 1}, "mean_difference": 0.775, "mean_absolute_difference_as_percent_of_the_mean_size": 4.6, "mean_absolute_difference_in_changes_between_members_as_percent_of_their_mean_size": 229.3}, "HSE06 against r²SCAN+rVV10": {"on_each_member's_sign": {"agree": 4, "disagree": 0}, "on_each_pair's_order": {"agree": 4, "disagree": 0, "too_close_to_tell": 2}, "mean_difference": -0.3, "mean_absolute_difference_as_percent_of_the_mean_size": 2.5, "mean_absolute_difference_in_changes_between_members_as_percent_of_their_mean_size": 96.6}}}, {"quantity": "the polar phase's e33, in C/m²", "methods_and_checks": ["DFT, for one domain at 0 K, from structures that the learned potential PET-MAD proposed. Each functional has its own relaxations. Signs are for an axis along the polarisation, as counted from the fluorite structure. This quantity wasn't checked against measurements in HfO2 or ZrO2."], "members": [{"member": "Si", "note": "In r²SCAN and HSE06 the polar cell lies 25 to 26% of the way from the pure phase to the monoclinic phase, so its piezoelectric constants can be far from an undistorted one's.", "r²SCAN": 0.39, "PBEsol": 0.21, "LDA": 0.89, "HSE06": 0.56}, {"member": "Ge", "note": "In LDA and HSE06 the polar cell lies 25% of the way from the pure phase to the tetragonal phase, so its piezoelectric constants can be far from an undistorted one's.", "PBEsol": -0.42, "LDA": -0.38, "HSE06": -0.5}, {"member": "Ce", "note": "In every method the polar cell lies 36 to 40% of the way from the pure phase to the tetragonal phase, so its piezoelectric constants can be far from an undistorted one's.", "r²SCAN": -0.69, "PBEsol": -0.65, "LDA": -0.65, "HSE06": -0.87}, {"member": "Ti", "note": "In LDA the polar cell lies 29% of the way from the pure phase to the tetragonal phase, so its piezoelectric constants can be far from an undistorted one's.", "r²SCAN": -0.29, "PBEsol": -0.02, "LDA": 0.13, "HSE06": -0.46}]}, {"quantity": "the polar phase's d33 with its plane clamped, in pm/V", "methods_and_checks": ["DFT, for one domain at 0 K, from structures that the learned potential PET-MAD proposed. Each functional has its own relaxations. Signs are for an axis along the polarisation, as counted from the fluorite structure. This quantity wasn't checked against measurements in HfO2 or ZrO2."], "members": [{"member": "Si", "note": "In r²SCAN and HSE06 the polar cell lies 25 to 26% of the way from the pure phase to the monoclinic phase, so its piezoelectric constants can be far from an undistorted one's.", "r²SCAN+rVV10": 0.0, "r²SCAN": 1.05, "PBEsol": 0.37, "LDA": 2.88, "HSE06": 1.7}, {"member": "Ge", "note": "In LDA and HSE06 the polar cell lies 25% of the way from the pure phase to the tetragonal phase, so its piezoelectric constants can be far from an undistorted one's.", "r²SCAN": -1.69, "PBEsol": -1.35, "LDA": -1.01, "HSE06": -1.73}, {"member": "Ce", "note": "In every method the polar cell lies 36 to 40% of the way from the pure phase to the tetragonal phase, so its piezoelectric constants can be far from an undistorted one's.", "r²SCAN": -1.9, "PBEsol": -1.8, "LDA": -1.73, "HSE06": -2.33}, {"member": "Ti", "note": "In LDA the polar cell lies 29% of the way from the pure phase to the tetragonal phase, so its piezoelectric constants can be far from an undistorted one's.", "r²SCAN": -0.9, "PBEsol": -0.04, "LDA": 0.45, "HSE06": -1.41}]}, {"quantity": "the tetragonal phase's mean static permittivity", "methods_and_checks": ["DFT, for one domain at 0 K, from structures that the learned potential PET-MAD proposed. Each functional has its own relaxations. Against measurements, the static permittivity of stress-free cells in r²SCAN+rVV10 had errors of −31 to +145% (8 values) in HfO2 and its alloys and −11 to +27% (6 values) in ZrO2 and its alloys."], "members": [{"member": "Si", "note": "In every method the tetragonal cell has distorted with the cell's own period, and only 36 to 46% of the Hf and Zr that could have eight bonds keep them. That can halve its permittivity.", "r²SCAN+rVV10": 26.4, "r²SCAN": 27.6, "PBEsol": 27.0, "LDA": 25.0, "HSE06": 26.5}, {"member": "Ge", "note": "In every method the tetragonal cell has distorted with the cell's own period, and only 21 to 62% of the Hf and Zr that could have eight bonds keep them. That can halve its permittivity. The tetragonal phase's ions don't respond linearly to fields of ±1 MV/cm in r²SCAN+rVV10, so its linear values may hold only for much smaller ones. The tetragonal phase's atoms moved further after its cell was relaxed, which leaves a stress of 0.4 GPa in r²SCAN+rVV10.", "r²SCAN+rVV10": 27.3, "PBEsol": 37.5, "LDA": 38.6, "HSE06": 24.9}, {"member": "Ce", "note": "In every method the tetragonal cell has distorted with the cell's own period, and only 26 to 46% of the Hf and Zr that could have eight bonds keep them. That can halve its permittivity.", "r²SCAN+rVV10": 31.6, "r²SCAN": 32.1, "PBEsol": 33.7, "LDA": 29.1, "HSE06": 30.4}, {"member": "Ti", "note": "In every method the tetragonal cell has distorted with the cell's own period, and only 31 to 41% of the Hf and Zr that could have eight bonds keep them. That can halve its permittivity.", "r²SCAN+rVV10": 28.0, "r²SCAN": 29.2, "PBEsol": 29.6, "LDA": 29.1, "HSE06": 28.8}], "agreement": {"margin": 0.3, "all methods": {"on_each_member's_sign": {"agree": 4, "disagree": 0}, "on_each_pair's_order": {"agree": 2, "disagree": 3, "too_close_to_tell": 1}}, "PBEsol against r²SCAN+rVV10": {"on_each_member's_sign": {"agree": 4, "disagree": 0}, "on_each_pair's_order": {"agree": 4, "disagree": 2}, "mean_difference": 3.63, "mean_absolute_difference_as_percent_of_the_mean_size": 12.8, "mean_absolute_difference_in_changes_between_members_as_percent_of_their_mean_size": 179.8}, "LDA against r²SCAN+rVV10": {"on_each_member's_sign": {"agree": 4, "disagree": 0}, "on_each_pair's_order": {"agree": 3, "disagree": 2, "too_close_to_tell": 1}, "mean_difference": 2.13, "mean_absolute_difference_as_percent_of_the_mean_size": 14.4, "mean_absolute_difference_in_changes_between_members_as_percent_of_their_mean_size": 269.3}, "HSE06 against r²SCAN+rVV10": {"on_each_member's_sign": {"agree": 4, "disagree": 0}, "on_each_pair's_order": {"agree": 5, "disagree": 1}, "mean_difference": -0.675, "mean_absolute_difference_as_percent_of_the_mean_size": 4.0, "mean_absolute_difference_in_changes_between_members_as_percent_of_their_mean_size": 66.9}, "r²SCAN against r²SCAN+rVV10": {"on_each_member's_sign": {"agree": 3, "disagree": 0}, "on_each_pair's_order": {"agree": 3, "disagree": 0}, "mean_difference": 0.967, "mean_absolute_difference_as_percent_of_the_mean_size": 3.4, "mean_absolute_difference_in_changes_between_members_as_percent_of_their_mean_size": 13.5}}}, {"quantity": "the monoclinic phase's mean static permittivity", "methods_and_checks": ["DFT, for one domain at 0 K, from structures that the learned potential PET-MAD proposed. Each functional has its own relaxations. Against measurements, the static permittivity of stress-free cells in r²SCAN+rVV10 had errors of −31 to +145% (8 values) in HfO2 and its alloys and −11 to +27% (6 values) in ZrO2 and its alloys."], "members": [{"member": "Si", "r²SCAN+rVV10": 19.4, "r²SCAN": 20.0, "PBEsol": 20.4, "LDA": 19.2}, {"member": "Ge", "r²SCAN+rVV10": 20.1, "r²SCAN": 20.7, "PBEsol": 21.2, "LDA": 20.0, "HSE06": 20.0}, {"member": "Ce", "r²SCAN+rVV10": 20.7, "r²SCAN": 21.3, "PBEsol": 21.6, "LDA": 20.3, "HSE06": 20.6}, {"member": "Ti", "r²SCAN+rVV10": 21.8, "r²SCAN": 22.4, "PBEsol": 23.0, "LDA": 21.9, "HSE06": 21.5}], "agreement": {"margin": 0.2, "all methods": {"on_each_member's_sign": {"agree": 4, "disagree": 0}, "on_each_pair's_order": {"agree": 6, "disagree": 0}}, "r²SCAN against r²SCAN+rVV10": {"on_each_member's_sign": {"agree": 4, "disagree": 0}, "on_each_pair's_order": {"agree": 6, "disagree": 0}, "mean_difference": 0.6, "mean_absolute_difference_as_percent_of_the_mean_size": 2.9, "mean_absolute_difference_in_changes_between_members_as_percent_of_their_mean_size": 0.0}, "PBEsol against r²SCAN+rVV10": {"on_each_member's_sign": {"agree": 4, "disagree": 0}, "on_each_pair's_order": {"agree": 6, "disagree": 0}, "mean_difference": 1.05, "mean_absolute_difference_as_percent_of_the_mean_size": 5.1, "mean_absolute_difference_in_changes_between_members_as_percent_of_their_mean_size": 12.8}, "LDA against r²SCAN+rVV10": {"on_each_member's_sign": {"agree": 4, "disagree": 0}, "on_each_pair's_order": {"agree": 6, "disagree": 0}, "mean_difference": -0.15, "mean_absolute_difference_as_percent_of_the_mean_size": 1.0, "mean_absolute_difference_in_changes_between_members_as_percent_of_their_mean_size": 20.5}, "HSE06 against r²SCAN+rVV10": {"on_each_member's_sign": {"agree": 3, "disagree": 0}, "on_each_pair's_order": {"agree": 3, "disagree": 0}, "mean_difference": -0.167, "mean_absolute_difference_as_percent_of_the_mean_size": 0.8, "mean_absolute_difference_in_changes_between_members_as_percent_of_their_mean_size": 11.8}}}]}